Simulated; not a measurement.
{"formula": "LiGeS", "space_group": "P-3m1", "property": "band gap", "method": {"name": "HSE06, without phonons or spin–orbit coupling, but for the values that name the coupling", "program": "dft", "known_error": "In our tests on 27 semiconductors to which it gave under 1 eV, HSE06 missed the measured gap by 0.2 eV on average."}, "notes": ["The change that spin–orbit coupling makes to the gap is from HSE06 made self-consistent with it.", "In our tests on 16 gaps under 4 eV, HSE06 with the coupling was 0.2 eV narrower than measured on average, and it can be 1 eV narrower in an ionic crystal."], "caution": "The crystal's structure or ground state is in some doubt; see the notes after the results.", "structure": {"cell": {"a": 4.1, "c": 8.324}, "sites": [["Li", "2d", "1/3", "2/3", 0.1275], ["Ge", "2d", "1/3", "2/3", 0.5476], ["S", "2d", "1/3", "2/3", 0.8158]], "relaxed_in": "r²SCAN", "starting_structure": "a calculated one from the Alexandria database"}, "values": {"band_gap_eV": 0.41, "gap_type": "direct", "valence_top_at": "A", "conduction_bottom_at": "A", "least_direct_gap_eV": 0.41, "band_gap_with_spin_orbit_eV": 0.33, "least_direct_gap_with_spin_orbit_eV": 0.33}, "ground_state": {"method": "r²SCAN", "program": "dft", "energy_above_hull_meV_per_atom": 57, "band_gap_eV": 0.0, "magnetic_order": "none"}, "notes_on_the_results": {"notes": ["The remaining notes are on the crystal's structure and ground state.", "The ground state's bands, in r²SCAN, touch or overlap only slightly, and that functional can close a real gap."]}, "run_times": {"this_property": ["HSE06 single point (6 atoms, 196 k-points): 5 s on 16 vCPUs (AMD EPYC).", "HSE06 single point with band energies (6 atoms, 196 k-points, bands at 4 k-points): 8 s on 16 vCPUs (AMD EPYC).", "r²SCAN+SOC single point with band energies (6 atoms, 243 k-points, with a search for the band edges over many further k-points): 8 s on 16 vCPUs (Intel Xeon).", "HSE06+SOC single point with band energies, 3 runs (6 atoms, 196 k-points): from 59 s (bands at 1 k-point) to 4.9 min (bands at 4 k-points) on 16 vCPUs (Intel Xeon), summing to 8.7 min.", "Together these used 2.4 vCPU-hours."]}}